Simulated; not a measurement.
{"guest": "N", "face": "IrAl(110)", "about": "N on the face and between the atoms under it. That bears on whether it gathers at the face of a growing film of IrAl, or is buried in it. The face was cut from the crystal with a = 3.01 Å, with Al and Ir outermost.", "coverage": "3 N atoms in the cell, or 5.9 on each nm². One goes under the face while the others stay on their sites.", "method": "Plane-wave PAW DFT in VASP 6.6.1, with its usual datasets at 450 eV. rev-vdW-DF2 made the structures, from the proposals of the learned potential PET-MAD. RPBE, BEEF-vdW and r²SCAN+rVV10 are single points on those, with all lengths scaled to each one's own lattice. The face is an ideal one, in a small cell with no other defect, and energies are electronic unless they say otherwise. The slab is Al24Ir24, 10.8 Å thick with its lowest 16 atoms held, in a cell of 0.51 nm² by 24.1 Å. Its k-mesh is 3×3 for structures and 5×5 for energies, which are extrapolated from a Gaussian smearing of 0.2 eV, and have a dipole correction. The slab's runs have no spin, and each state was tested for a magnet from one start in rev-vdW-DF2. Against rev-vdW-DF2's, lengths are +0.8% in RPBE, +0.5% in BEEF-vdW, -0.5% in r²SCAN+rVV10. A depth is measured from the surface that a ball of radius 4 Å traces as it rolls over the film's nuclei. An atom is on the face where that is negative, shallow down to 2.15 Å, and deep from there to 4.3 Å.", "search": "PET-MAD relaxed 64 layers on the lone atom's sites, and DFT 3 of them. The layer is the lowest whose atoms all stay apart and on the face. It was then lowered by 1 move of a single atom to a better site on the face. The atom that goes under is PET-MAD's most weakly bound, among those whose removal moves no other by over 0.9 Å, if there are any. PET-MAD relaxed 379 starts of that atom, on the face and under it, and found 50 minima that leave the other atoms on their sites. DFT relaxed the lowest few of each zone, and also started in up to three shallow holes where PET-MAD has no minimum. A zone's state is the lowest that ended there. Any structure in which whole planes of the film had slid was set aside, even if lower, since these values are for the unfaulted film. PET-MAD then tried 96 bands between near minima, and 48 pushes of the atom. A top is the highest saddle that DFT converged on the lowest route that was found between two states, and was followed down on both sides. A route may begin at any site on the face whose depth is less than −0.8 Å, since moves along the face are taken to be easier. A lower state or route may exist, and a hop this near the face needn't have the bulk's barrier. Last, as a test, each buried state with a film atom over 0.6 Å off its clean site was shaken at random, by about 0.08 Å an atom, and relaxed again. One such shake can miss an unstable state.", "known_errors": ["Our check against measurements, mostly quoted ones, had only lone atoms in pure metals, with no halogen and only two on a lattice site. It added the interstitials' zero-point energies. For the deepest H's energy against the enthalpy of solution in the bulk, in 14 cases (H), rev-vdW-DF2 was off by a mean 0.11 eV (24% of their mean size), and by 21% in the changes between them, which met our mark. The first figure is 42% in RPBE, 52% in BEEF-vdW and 23% in r²SCAN+rVV10. For the face's state against the deepest, beside the enthalpy of segregation, in 15 cases (C, S, Si and H), rev-vdW-DF2 was off by a mean 0.29 eV (23% of their mean size), and by 56% in the changes between them, which missed our mark. The first figure is 25% in RPBE, 25% in BEEF-vdW and 30% in r²SCAN+rVV10. Those on a lattice site were off by 0.70 eV (50%) and 0.75 eV (79%), against measurements that we had marked beforehand as weak.", "For the barriers against measured ones, most of which are of diffusion in the bulk and were set beside the inner hop's, in 15 cases (C, H, N and O), rev-vdW-DF2 was off by a mean 0.24 eV (18% of their mean size), and by 34% in the changes between them, which missed our mark. The first figure is 17% in RPBE, 19% in BEEF-vdW and 19% in r²SCAN+rVV10.", "In random samples, the differences between a case's states and tops moved by a mean 0.01 eV (1% of their mean size) and at most 0.10 eV, in 174 cases, with two more k-points each way in rev-vdW-DF2. Lone atoms' formation energies then moved by a mean 0.01 eV (1% of their mean size) and at most 0.14 eV, in 171 cases. The Bader charges' grid wasn't tested.", "Our DFT code, a second code with its own datasets, differed on the energies between states and tops by a mean 0.02 eV (1% of their mean size) and at most 0.14 eV, in 122 cases, and in r²SCAN+rVV10 by a mean 0.02 eV (1% of their mean size) and at most 0.15 eV, in 122 cases. It didn't repeat the formation energies.", "On lattice sites, a larger slab moved those differences in rev-vdW-DF2 by a mean 0.11 eV (13% of their mean size) and at most 0.53 eV, in 18 cases, and the formation energies by a mean 0.09 eV (5% of their mean size) and at most 0.59 eV, in 20 cases.", "Between the atoms, a larger slab moved those differences in rev-vdW-DF2 by a mean 0.08 eV (4% of their mean size) and at most 0.37 eV, in 9 cases, and the formation energies by a mean 0.05 eV (4% of their mean size) and at most 0.20 eV, in 9 cases.", "With three times the starts, on the same potential, 1 of 119 states and 1 of 15 tops were new or over 0.05 eV lower."], "states": {"on the face": {"mean_formation_energy_eV": {"from": "NH3 less 3/2 H2, in the gas", "rev-vdW-DF2": 1.21, "RPBE": 1.65, "BEEF-vdW": 1.34, "r²SCAN+rVV10": 1.31, "range": "0.44 eV, 32% of their mean size", "signs": "agree"}, "in_rev-vdW-DF2": {"depth_Å": -0.87, "height_over_the_clean_face's_outermost_atoms_Å": 1.09, "nearest_neighbours_Å": {"Al": [1.94, 1.96], "Ir": [2.16, 2.16]}, "nearest_other_guest_Å": 3.14, "bader_charge_e": -1.5, "largest_move_of_a_film_atom_Å": 1.46, "strain_energy_of_the_film_without_its_guests_on_the_structures_mesh_eV": 2.57, "wavenumbers_cm-1": "334 418 550", "it_and_its_neighbours_Å": "N 0.00 0.00 1.09; Al -1.12 -1.58 1.29; Al 0.99 1.40 0.15; Ir -1.58 0.40 -0.33; Ir 0.91 -1.35 -0.33; N -0.28 -3.11 0.80; N -2.84 -1.30 0.80"}}, "shallow": {"energy_over_that_on_the_face_eV": {"rev-vdW-DF2": 1.09, "RPBE": 1.11, "BEEF-vdW": 1.16, "r²SCAN+rVV10": 1.32, "range": "0.23 eV, 20% of their mean size", "signs": "agree"}, "in_rev-vdW-DF2": {"depth_Å": 0.77, "height_over_the_clean_face's_outermost_atoms_Å": -0.93, "nearest_neighbours_Å": {"Al": [1.93, 1.95], "Ir": [2.13, 2.22, 2.23, 2.25]}, "nearest_other_guest_Å": 2.76, "bader_charge_e": -1.43, "largest_move_of_a_film_atom_Å": 0.72, "strain_energy_of_the_film_without_its_guests_on_the_structures_mesh_eV": 1.92, "wavenumbers_cm-1": "366 412 588", "it_and_its_neighbours_Å": "N 0.00 0.00 -0.93; Al 0.44 1.00 0.66; Al -0.83 -1.09 -2.32; Ir 0.54 -1.96 -0.29; Ir -2.10 -0.14 -0.23; Ir 1.73 -0.11 -2.33; Ir -0.70 1.60 -2.35; N 2.04 0.26 1.13; N -1.32 1.20 1.18"}}, "deep": {"energy_over_that_on_the_face_eV": {"rev-vdW-DF2": 2.38, "RPBE": 2.35, "BEEF-vdW": 2.47, "r²SCAN+rVV10": 2.84, "range": "0.49 eV, 20% of their mean size", "signs": "agree"}, "in_rev-vdW-DF2": {"depth_Å": 2.94, "height_over_the_clean_face's_outermost_atoms_Å": -3.19, "nearest_neighbours_Å": {"Al": [1.93, 1.95, 2.09, 2.22], "Ir": [2.01, 2.02]}, "nearest_other_guest_Å": 4.96, "bader_charge_e": -1.89, "largest_move_of_a_film_atom_Å": 0.81, "strain_energy_of_the_film_without_its_guests_on_the_structures_mesh_eV": 3.01, "wavenumbers_cm-1": "331 384 797", "it_and_its_neighbours_Å": "N 0.00 0.00 -3.19; Al -0.51 1.54 -2.15; Al -1.62 -0.11 -4.28; Ir 0.99 0.95 -4.67; Ir -0.62 -1.38 -1.85; Al 1.83 -0.18 -2.21; Al 0.76 -1.78 -4.28; N 1.83 2.22 0.84; N 2.01 -2.20 1.22"}}}, "barriers": {"rates": "By transition-state theory for one atom, at kT/h over the highest in free energy of the top and the two states, with no tunnelling or count of equivalent paths. Only that atom vibrates, harmonically and as in rev-vdW-DF2, with modes under 50 cm⁻¹ raised to that. At a top it has the two modes across its own motion.", "°C": [200, 300, 400], "from the face to the shallow state": {"route": "One of PET-MAD's proposed saddles became, in DFT, a single hop between the buried state and the face.", "inward": {"barrier_eV": {"rev-vdW-DF2": 1.23, "RPBE": 1.23, "BEEF-vdW": 1.26, "r²SCAN+rVV10": 1.36, "range": "0.13 eV, 10% of their mean size"}, "rev-vdW-DF2_zero_point_change_to_the_top_eV": -0.02, "rev-vdW-DF2_prefactor_at_300_°C_per_s": "6.7e+12", "log10_rate_constant_per_s": {"rev-vdW-DF2": [-0.1, 2.2, 3.8], "RPBE": [-0.2, 2.1, 3.7], "BEEF-vdW": [-0.4, 1.9, 3.6], "r²SCAN+rVV10": [-1.5, 1.1, 2.8], "range": [1.4, 1.1, 1.0]}}, "outward": {"barrier_eV": {"rev-vdW-DF2": 0.14, "RPBE": 0.13, "BEEF-vdW": 0.1, "r²SCAN+rVV10": 0.04, "range": "0.10 eV, 98% of their mean size"}, "rev-vdW-DF2_zero_point_change_to_the_top_eV": -0.02, "rev-vdW-DF2_prefactor_at_300_°C_per_s": "7.2e+12", "log10_rate_constant_per_s": {"rev-vdW-DF2": [11.6, 11.9, 12.0], "RPBE": [11.7, 11.9, 12.1], "BEEF-vdW": [12.1, 12.2, 12.3], "r²SCAN+rVV10": [12.6, 12.7, 12.8], "range": [1.0, 0.8, 0.8]}}, "top_in_rev-vdW-DF2": {"depth_Å": 0.81, "height_over_the_clean_face's_outermost_atoms_Å": -0.92, "nearest_neighbours_Å": {"Al": [1.9, 1.98], "Ir": [2.12, 2.15, 2.22, 2.26]}, "nearest_other_guest_Å": 2.81, "bader_charge_e": -1.42, "largest_move_of_a_film_atom_Å": 0.71, "strain_energy_of_the_film_without_its_guests_on_the_structures_mesh_eV": 1.89, "wavenumbers_cm-1": "418 572", "it_and_its_neighbours_Å": "N 0.00 0.00 -0.92; Al 0.62 0.83 0.67; Al -0.76 -1.16 -2.34; Ir -2.02 -0.23 -0.31; Ir 0.56 -1.97 -0.29; Ir -0.69 1.55 -2.35; Ir 1.73 -0.16 -2.37; N 1.91 -0.33 1.11; N -0.60 2.05 1.16"}, "minima_on_its_two_sides_in_rev-vdW-DF2": {"outer": {"is": "on the face", "depth_Å": -0.97, "eV_against_the_top_on_the_structures_mesh": -0.9}, "inner": {"is": "shallow", "depth_Å": 0.76, "eV_against_the_top_on_the_structures_mesh": -0.16}}}, "from the shallow state to the deep state": {"route": "PET-MAD's route has 7 saddles. In DFT the first 3 out of the deep state lead only to a copy of it, so the route is counted from that copy. DFT tried the highest 4 of the rest.", "inward": {"barrier_eV": {"rev-vdW-DF2": 1.77, "RPBE": 1.74, "BEEF-vdW": 1.76, "r²SCAN+rVV10": 2.01, "range": "0.27 eV, 15% of their mean size"}, "rev-vdW-DF2_zero_point_change_to_the_top_eV": -0.01, "rev-vdW-DF2_prefactor_at_300_°C_per_s": "7.2e+12", "log10_rate_constant_per_s": {"rev-vdW-DF2": [-5.9, -2.6, -0.3], "RPBE": [-5.6, -2.3, 0.0], "BEEF-vdW": [-5.7, -2.5, -0.2], "r²SCAN+rVV10": [-8.4, -4.7, -2.1], "range": [2.8, 2.4, 2.1]}}, "outward": {"barrier_eV": {"rev-vdW-DF2": 0.48, "RPBE": 0.49, "BEEF-vdW": 0.45, "r²SCAN+rVV10": 0.49, "range": "0.04 eV, 8% of their mean size"}, "rev-vdW-DF2_zero_point_change_to_the_top_eV": -0.02, "rev-vdW-DF2_prefactor_at_300_°C_per_s": "7.2e+12", "log10_rate_constant_per_s": {"rev-vdW-DF2": [7.9, 8.8, 9.4], "RPBE": [7.8, 8.7, 9.4], "BEEF-vdW": [8.3, 9.1, 9.7], "r²SCAN+rVV10": [7.8, 8.7, 9.4], "range": [0.5, 0.4, 0.3]}}, "top_in_rev-vdW-DF2": {"depth_Å": 2.98, "height_over_the_clean_face's_outermost_atoms_Å": -3.21, "nearest_neighbours_Å": {"Al": [1.8, 1.81], "Ir": [2.2, 2.25, 2.25]}, "nearest_other_guest_Å": 4.62, "bader_charge_e": -1.59, "largest_move_of_a_film_atom_Å": 0.72, "strain_energy_of_the_film_without_its_guests_on_the_structures_mesh_eV": 2.75, "wavenumbers_cm-1": "334 829", "it_and_its_neighbours_Å": "N 0.00 0.00 -3.21; Al 0.65 1.03 -4.54; Al -0.83 -1.01 -1.95; Ir 1.87 0.09 -2.07; Ir -0.54 1.84 -2.04; Ir 0.47 -1.79 -4.49; N -3.11 -1.63 0.88; N 1.19 -0.29 1.25"}, "minima_on_its_two_sides_in_rev-vdW-DF2": {"outer": {"is": "deep", "depth_Å": 3.1, "eV_against_the_top_on_the_structures_mesh": -0.33}, "inner": {"is": "deep", "depth_Å": 2.97, "eV_against_the_top_on_the_structures_mesh": -0.47}}}}, "doubts": ["Some of these results are doubtful; see the notes after them."], "notes_on_the_results": {"doubts": ["The layer has rebuilt the face, with one of the film's atoms 1.5 Å off its clean site. The film's sites are counted from that form, and other such forms may be lower.", "The state on the face isn't the lowest that was found. A structure with two guests bonded lies 1.24 eV lower, in rev-vdW-DF2 on the structures' mesh, and such structures weren't sought for themselves.", "The deep state has a whole plane of the film shifted sideways by 0.5 Å, so its energy may depend on the slab's size.", "The top before the shallow state may be too high, as another route couldn't be settled in DFT. DFT found no saddle between the proposed route's minima.", "The top before the shallow state is mainly a motion of other atoms than the one that goes in, so its prefactors are rough."]}, "run_times": ["rev-vdW-DF2 single points on a crystal at several volumes in VASP (2 atoms): 395 s on 16 vCPUs (AMD EPYC).", "RPBE single points on a crystal at several volumes in VASP (2 atoms): 24 s on 16 vCPUs (AMD EPYC).", "BEEF-vdW single points on a crystal at several volumes in VASP (2 atoms): 438 s on 16 vCPUs (AMD EPYC).", "r²SCAN+rVV10 single points on a crystal at several volumes in VASP (2 atoms): 107 s on 16 vCPUs (AMD EPYC).", "a search with the learned potential PET-MAD, 12 runs (48 to 51 atoms): 17 to 3,378 s each on 16 vCPUs (AMD EPYC, Intel Xeon).", "rev-vdW-DF2 relaxation of a slab in VASP, with the learned potential PET-MAD choosing the steps, 35 runs (48 to 51 atoms): 158 to 2,567 s each on 16 vCPUs (AMD EPYC, Intel Xeon).", "rev-vdW-DF2 single point on a slab in VASP, with Bader's charges by critic2, 11 runs (48 to 51 atoms): 266 to 602 s each on 16 vCPUs (AMD EPYC, Intel Xeon).", "RPBE, BEEF-vdW and r²SCAN+rVV10 single points on a slab in VASP, 8 runs (48 to 51 atoms): 1,345 to 2,399 s each on 16 vCPUs (AMD EPYC, Intel Xeon).", "rev-vdW-DF2 test for spin in VASP (48 atoms): 706 s on 16 vCPUs (AMD EPYC).", "rev-vdW-DF2 test for spin, force constants of a guest, and single point without it in VASP, 8 runs (51 atoms): 635 to 1,615 s each on 16 vCPUs (AMD EPYC, Intel Xeon).", "rev-vdW-DF2 search for a saddle in VASP, with the learned potential PET-MAD choosing the steps, 9 runs (51 atoms): 532 to 882 s each on 16 vCPUs (AMD EPYC, Intel Xeon).", "rev-vdW-DF2 relaxations from a saddle's two sides in VASP, with the learned potential PET-MAD choosing the steps, 3 runs (51 atoms): 1,080 to 1,413 s each on 16 vCPUs (AMD EPYC).", "rev-vdW-DF2 band between two minima in VASP, with the learned potential PET-MAD choosing the steps, 6 runs (51 atoms): 1,347 to 8,473 s each on 32 vCPUs (AMD EPYC).", "rev-vdW-DF2 relaxation of a molecule, and its single points in four functionals, in VASP, 2 runs (2 to 4 atoms): 132 to 197 s each on 16 vCPUs (AMD EPYC, Intel Xeon)."]}